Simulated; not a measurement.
{"formula": "LaAsO3", "space_group": "P2_1/m", "property": "electronic permittivity and Born charges", "method": {"name": "HSE06 perturbation theory, with the ions held, on the structure from r²SCAN", "program": "dft", "known_error": "In our tests of HSE06 on 19 crystals without moments, the electronic permittivity was typically 2% from the measured one, and at worst 35% too low."}, "notes": ["The indices and the reflectance, at normal incidence, hold well below the gap and above the vibrations, and the polarisability is by Clausius and Mossotti's relation. A single permittivity is a mean over directions, and the single index and the reflectance follow from the mean electronic permittivity. The principal indices are listed lowest first, and the birefringence is their spread.", "Tensors have x along a and y in the plane of a and b, and a Born tensor is that of the atom at its site's listed position, with a row for each direction of the field. An element's sites are numbered in the structure's order.", "The structure's stability wasn't tested in HSE06.", "The remaining notes are on the crystal's structure and ground state.", "The gap in r²SCAN is typically 20 to 30% too narrow, by our tests."], "values": {"electronic_permittivity": 4.31, "refractive_index": 2.08, "principal_refractive_indices": [2.058, 2.07, 2.099], "birefringence": 0.042, "reflectance_below_the_gap": 0.122, "electronic_polarisability_Å3_per_formula_unit": 8.88, "electronic_permittivity_tensor": [[4.38, 0, 0.06], [0, 4.28, 0], [0.06, 0, 4.26]], "born_charges_e": [{"site": "La", "mean": 4.22, "tensor": [[4.28, 0, 0.06], [0, 3.91, 0], [0.01, 0, 4.47]]}, {"site": "As", "mean": 2.68, "tensor": [[2.94, 0, 0.57], [0, 2.74, 0], [0.54, 0, 2.34]]}, {"site": "O1", "mean": -2.29, "tensor": [[-3.35, 0, -0.15], [0, -1.78, 0], [-0.45, 0, -1.73]]}, {"site": "O2", "mean": -2.3, "tensor": [[-1.93, -0.26, -0.24], [-0.07, -2.44, -0.54], [-0.05, -0.15, -2.54]]}]}, "structure": {"cell": {"a": 4.444, "b": 5.321, "c": 6.231, "beta": 105.59}, "sites": [["La", "2e", 0.1629, 0.25, 0.2966], ["As", "2e", 0.4223, 0.25, 0.8532], ["O", "2e", 0.8272, 0.25, 0.8797], ["O", "4f", 0.3071, 0.0031, 0.6581]], "relaxed_in": "r²SCAN", "starting_structure": "a calculated one from the Materials Project"}, "ground_state": {"method": "r²SCAN", "program": "dft", "energy_above_hull_meV_per_atom": 0, "magnetic_order": "none"}, "run_times": {"this_property": ["HSE06 single point (10 atoms, 24 k-points): 10 s on 16 vCPUs (AMD EPYC).", "HSE06 DFPT permittivity and Born charges with their ground state (10 atoms, 24 k-points, 96-point k-mesh for the field's response in a reduced basis, 18-point k-mesh for the exact exchange in that response): 15 min on 16 vCPUs (AMD EPYC).", "Together these used 3.9 vCPU-hours."]}}